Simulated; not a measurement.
{"formula": "Ag2ZnZr2F14", "space_group": "C2/m", "property": "refractive index and optical absorption", "method": {"name": "r²SCAN by independent particles, moved to HSE06's gap, without excitons, local fields, phonons or spin–orbit coupling", "program": "dft", "known_error": "We have no test on magnets, and in our tests on 54 other crystals with direct gaps over 1.2 eV, it missed the refractive index measured below the gap by 3% on average."}, "notes": ["The onsets share the error of HSE06's gap. We have no test on such magnets, and in our tests on 44 magnetic insulators of 3d metals HSE06 missed the measured gap by 0.7 eV on average.", "The remaining notes are on the crystal's structure and ground state.", "r²SCAN can choose the wrong magnetic order, or give one to a crystal that really has none."], "caution": "Some of these results are doubtful; see the notes after them.", "values": {"refractive_index_at_long_wavelengths": 1.69, "electronic_permittivity": 2.88, "refractive_index_at_589_nm": 1.78, "refractive_index_at_589_nm_by_polarisation": {"at 31° from c": 1.51, "along b": 1.74, "at 30° from a": 2.1}, "birefringence_at_long_wavelengths": 0.401, "birefringence_at_589_nm": 0.589, "abbe_number": 7.0, "onset_of_direct_absorption_at_1_per_μm_eV": 3.04, "onset_above_band_gap_eV": 0.08, "onset_of_direct_absorption_at_10_per_μm_eV": 3.21, "direct_absorption_at_589_nm_per_μm": 0, "efficiency_of_an_ideal_solar_cell_0.5_μm_thick_by_direct_absorption_percent": 3.9}, "structure": {"cell": {"a": 9.021, "b": 6.643, "c": 9.157, "beta": 91}, "sites": [["Ag", "4i", 0.1915, 0, 0.3881], ["Zn", "2a", 0, 0, 0], ["Zr", "4i", 0.392, 0, 0.7946], ["F", "2b", 0, 0.5, 0], ["F", "2c", 0, 0, 0.5], ["F", "4i", 0.1926, 0, 0.8866], ["F", "4i", 0.4011, 0, 0.2871], ["F", "8j", 0.0847, 0.202, 0.1428], ["F", "8j", 0.1835, 0.32, 0.3796]], "relaxed_in": "r²SCAN", "starting_structure": "a calculated one from the Materials Project"}, "ground_state": {"method": "r²SCAN", "program": "dft", "energy_above_hull_meV_per_atom": 7, "magnetic_order": "antiferromagnetic"}, "notes_on_the_results": {"notes": ["Every transition is moved up by 1.88 eV, which makes the least direct gap 3.04 eV, as in HSE06. The band gap in HSE06 is 2.96 eV, and without phonons nothing is absorbed between the two.", "The transition across r²SCAN's least direct gap is forbidden or nearly so: its Kane energy 2|p|²/m is under 0.01 eV. The first transition at that point whose mean Kane energy is 1 eV or more lies 2.71 eV higher.", "Some polarisation reaches 1 per μm at 3.04 eV, and at 4.37 eV all of them do, a spread of 1.32 eV. The first polarisation lies at 4° from b and the last at 33° from c, 77° apart.", "Up to 10 eV, the mean ε₂, smoothed by 0.1 eV, has peaks of 5.5 at 3.3 eV, 2.6 at 4.0 eV and 0.71 at 5.9 eV.", "The mean indices, the absorption, its onsets and the efficiency are from n and k averaged over the three principal polarisations, whose permittivities are the eigenvalues of the complex tensor. The electronic permittivity is the mean of those eigenvalues in the static limit, and so needn't be the mean index squared.", "Sunlight (AM1.5G) offers 2.1 mA/cm² above the band gap of 2.96 eV, of which a film 500 nm thick on a mirror, with no reflection at its front, absorbs 1.6 by direct transitions. With only the radiative loss of a perfect absorber with that gap, a film's efficiency would be 3.9%. That is as uncertain as the absorption near the edge.", "The shift exceeds the gap that it corrects, so the strength of the absorption near the edge is uncertain. Where that absorption is strong, the index is uncertain too, even at long wavelengths. In a magnet one shift for all transitions is crude, and those within an ion's own shell, which colour many such crystals, are missing. Its magnetic order, with its orbitals, has less symmetry than the given structure, and so adds to any difference between polarisations. Domains, or warmth, would average that part out.", "The remaining notes are on the crystal's structure and ground state.", "Without a U, the gap in r²SCAN of a compound with moments on an open d shell can be several times too narrow."]}, "run_times": {"this_property": ["HSE06 single point with band energies (38 atoms, 16 k-points, bands at 3 k-points, spin-polarised): 4.1 min on 32 vCPUs (Intel Xeon).", "PBEsol+U single point (38 atoms, 6 k-points, spin-polarised): 51 s on 4 vCPUs (Intel Xeon).", "PBEsol+U single point (38 atoms, 6 k-points, spin-polarised): 16 s on 16 vCPUs (Intel Xeon).", "PBEsol+U search for the lowest filling of the orbitals (38 atoms, 6 k-points, spin-polarised, light settings): 38 s on 4 vCPUs (Intel Xeon).", "HSE06 single point with band energies (38 atoms, 16 k-points, bands at 3 k-points, spin-polarised): 19 min on 32 vCPUs (Intel Xeon).", "r²SCAN single point with independent-particle optics (38 atoms, 64 k-points, 136 empty bands, k·p interpolation between the k-points, spin-polarised): 2.7 h on 16 vCPUs (Intel Xeon).", "r²SCAN single point with independent-particle optics (38 atoms, 64 k-points, 1 k-point for the optics, 69 empty bands, spin-polarised): 18 min on 4 vCPUs (Intel Xeon).", "Together these used 56 vCPU-hours."]}}